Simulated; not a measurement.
{"material": "amorphous SiO₂/largely crystalline HfO₂ with an oxide layer of 75% Ce and 25% Eu", "family": "dipole layers between amorphous silica and largely crystalline hafnia", "design": {"dopant": "Eu", "codopant": "Ce", "share": 75}, "added_cations_1e14_per_cm2": {"Ce": 5.44, "Eu": 1.81}, "method": "Learned potentials made this structure. NEP89 quenched the two films, and PET-MAD relaxed them, and then, with every mass set to 25 u, melted the middle of the stack at 5000 K, held it at 3200 K for 4.5 ps, cooled it to 1400 K in 9 ps and then to 100 K, and relaxed it. r²SCAN in VASP at 420 eV (PAW, Γ point, dipole correction) then relaxed it for up to 12 steps, towards 0.12 eV/Å. Atoms tagged 0 stayed where the potentials put them, and those tagged 2 moved as one body. A threshold shift is the vacuum step of a blank, which is the same stack with a layer of HfO₂, less this stack's. The learned potential is poor for open 4f shells, so it melted Y in place of Eu, and only the DFT relaxation tells the two apart. There Eu is trivalent, with its 4f electrons held in the core, so their levels are left out of the gap. Our DFT code has no PAW file of Eu, Gd or Yb with 4f in the core, so VASP calculated these cells. The undoped ones are our DFT code's.", "check_against_measurements": "This method missed its check: for six elements, differences between mean shifts were 0.32 V off, where 0.25 was allowed and predicting no change gives 0.44. That supports a large change's direction, and not its size. The other quantities are unchecked. No measured shift was compared for Ce. No measured shift was compared for Eu.", "limits": "There is no silicon channel, gate metal or fixed charge, and the layer was put at the interface by hand. The potentials have no explicit long-range electrostatics. PET-MAD's energies favour large dipoles more than r²SCAN's do, so it probably exaggerates differences between layers. The slab's free faces can set its gap. The melt's height is fixed by an assumed volume for each oxide, which the added thickness mostly repeats.", "note": "This is one small glass. Its step scatters from glass to glass by 0.6 to 1.2 V, depending on the layer, so only the mean of many is a prediction. A state's shares are of its weight inside VASP's PAW spheres, and another division would give other shares.", "zero_of_the_shifts": "The blank only adds HfO₂ to HfO₂, which should shift nothing, yet its vacuum step lies 0.26 ± 0.05 V from that of the stack with no layer, for an unknown cause. So the zero of these shifts is unsure by about that much, and those from the blank were mostly more negative than the measured ones.", "threshold_shift_of_all_cells_V": {"mean": -0.483, "standard_error": 0.062, "cells": 123, "mean_from_the_stack_with_no_layer": -0.203}, "r2SCAN": {"vacuum_step_hafnia_less_silica_eV": -0.335, "slab_gap_eV": 1.114, "highest_filled_state_shares": {"O": 0.95, "Si": 0.0, "Hf": 0.05, "Ce": 0.0, "Eu": 0.0}, "lowest_empty_state_shares": {"O": 0.01, "Si": 0.0, "Hf": 0.0, "Ce": 0.99, "Eu": 0.0}, "threshold_shift_V": -1.31, "largest_force_left_eV_per_angstrom": 0.311, "dopants": {"Ce": {"effective_coordination_number": 5.59, "oxygen_bond_angstrom": 2.283, "share_of_its_oxygens_on_Si": 0.19, "share_of_its_oxygens_on_Hf": 0.84}, "Eu": {"effective_coordination_number": 5.31, "oxygen_bond_angstrom": 2.298, "share_of_its_oxygens_on_Si": 0.27, "share_of_its_oxygens_on_Hf": 0.73}}, "Si_O_Si_bridges": 44, "oxygens_on_one_Si": 8, "O_O_bonds": 0}, "structure_from_the_learned_potentials": {"cell_angstrom": [10.5, 10.5, 29.0], "elements": "O O O O O O Si Si Si O O O Si O Si Si Si Si O O O O O Si O O O Si O O Si O O O Si O O O Si O O Si O O O O O Si Si O Si O O O O O Si O O Si O Si O Si Si Si O O Si O O O O Hf Hf O Hf Hf O O Hf O O O Hf O O O O O O O Hf O Hf O O O O O Hf Hf O O O Hf Hf Hf O Hf O Hf O O O Hf O Hf O O O O O Hf O O O O O Hf O O Hf O Hf O O O Hf O O Hf Hf O O O Ce Ce O O O O Ce O O Eu Ce O O Ce O O Eu O O Ce O", "tags": "11001100000011010001100001110101101101101100000100001011100001010101011112222112122221212122212121222122211211112112121221211112221211111111221211111111111111111111111", "positions_angstrom": [[8.774, 4.27, 11.735], [3.009, 5.512, 10.598], [2.245, 6.961, 5.794], [9.739, 0.756, 5.007], [1.096, 0.876, 10.819], [6.873, 10.413, 10.167], [4.377, 3.445, 6.575], [8.325, 4.834, 6.356], [2.793, 5.748, 6.722], [3.972, 4.904, 5.943], [1.731, 2.239, 8.646], [9.006, 8.667, 5.335], [4.097, 9.077, 11.135], [5.362, 8.431, 11.938], [6.05, 4.673, 8.584], [7.614, 0.704, 11.39], [5.438, 9.182, 6.412], [8.047, 7.608, 6.132], [8.058, 1.578, 6.778], [2.356, 2.838, 11.427], [3.615, 7.932, 10.114], [2.16, 9.079, 7.545], [0.265, 2.458, 6.584], [9.608, 6.411, 8.367], [4.755, 3.789, 8.136], [7.034, 4.018, 9.699], [3.97, 5.616, 19.054], [10.415, 10.282, 10.934], [3.973, 8.956, 5.736], [0.162, 3.447, 10.162], [6.451, 1.424, 6.656], [7.037, 2.25, 11.615], [0.388, 6.969, 17.829], [10.213, 9.863, 7.214], [10.087, 4.749, 10.882], [0.692, 5.308, 11.981], [1.187, 9.284, 5.137], [5.414, 5.971, 9.37], [2.523, 2.827, 13.081], [9.506, 5.06, 7.468], [9.6, 5.94, 9.908], [2.353, 5.554, 12.098], [5.422, 9.258, 8.055], [1.712, 4.614, 7.194], [3.032, 2.526, 6.462], [6.487, 8.022, 6.005], [5.645, 2.652, 5.944], [3.857, 6.454, 9.551], [9.346, 2.083, 5.918], [3.34, 6.514, 8.035], [2.411, 8.58, 6.009], [6.914, 4.845, 7.203], [4.382, 10.388, 10.192], [8.411, 7.38, 7.741], [0.274, 9.348, 9.653], [9.12, 0.774, 10.82], [1.362, 2.336, 10.242], [0.404, 7.352, 8.138], [8.251, 6.157, 5.419], [1.647, 2.975, 7.216], [6.047, 0.08, 5.852], [2.693, 8.422, 13.546], [5.942, 1.275, 8.189], [7.208, 3.849, 11.313], [10.173, 9.781, 5.593], [5.64, 10.472, 9.137], [8.738, 3.546, 5.434], [2.993, 9.463, 12.29], [0.667, 8.96, 8.158], [6.404, 1.646, 14.831], [10.252, 9.382, 12.228], [1.296, 2.649, 14.106], [2.674, 3.703, 17.686], [2.075, 4.503, 22.46], [9.072, 4.497, 22.466], [0.324, 0.361, 22.169], [0.329, 7.086, 23.562], [7.358, 8.246, 19.909], [5.614, 3.688, 16.178], [7.326, 5.612, 22.182], [6.247, 6.958, 13.011], [7.326, 0.363, 22.175], [5.578, 5.942, 23.993], [0.308, 3.083, 21.978], [3.825, 1.833, 23.561], [9.015, 1.749, 19.791], [2.074, 0.693, 23.979], [1.349, 8.515, 14.451], [5.572, 3.131, 23.946], [1.931, 4.363, 20.281], [2.084, 8.386, 23.925], [3.842, 8.335, 21.973], [0.32, 1.834, 23.561], [5.318, 6.049, 14.501], [3.833, 7.088, 23.561], [0.445, 1.701, 18.018], [9.079, 8.384, 23.939], [9.326, 3.956, 16.083], [2.079, 5.946, 23.985], [2.067, 3.133, 23.928], [5.579, 9.748, 22.457], [2.052, 5.623, 18.445], [9.075, 0.688, 23.986], [3.828, 0.363, 22.167], [5.583, 8.384, 23.936], [7.551, 2.875, 16.194], [9.102, 0.315, 18.418], [5.578, 4.497, 22.469], [5.507, 9.871, 16.388], [5.415, 10.351, 18.395], [1.892, 9.586, 20.317], [1.027, 7.102, 15.881], [5.57, 0.688, 23.984], [0.255, 4.426, 18.248], [0.904, 5.276, 15.174], [7.323, 1.834, 23.568], [5.654, 4.056, 20.374], [9.074, 9.747, 22.459], [1.955, 1.863, 20.123], [9.082, 5.941, 23.99], [3.833, 3.084, 21.98], [6.97, 6.82, 17.398], [3.83, 5.61, 22.176], [1.87, 0.413, 18.841], [9.518, 7.1, 15.266], [7.416, 9.634, 18.388], [7.569, 3.838, 18.045], [9.066, 3.131, 23.944], [7.321, 3.081, 21.983], [2.077, 9.752, 22.453], [6.01, 6.851, 20.193], [0.325, 5.609, 22.176], [4.164, 7.42, 20.005], [2.013, 7.066, 19.899], [0.318, 8.199, 19.772], [2.804, 6.637, 16.73], [0.269, 9.612, 18.248], [3.645, 0.831, 18.179], [0.276, 3.072, 19.802], [5.593, 9.496, 20.311], [0.323, 8.334, 21.976], [7.331, 7.088, 23.568], [7.335, 3.012, 19.885], [7.332, 8.332, 21.978], [9.046, 4.274, 20.307], [6.028, 1.685, 19.092], [5.177, 7.43, 16.391], [9.356, 5.155, 14.163], [3.002, 4.46, 13.13], [2.648, 6.962, 12.8], [7.489, 10.386, 12.783], [3.956, 8.59, 14.548], [8.817, 5.653, 18.017], [7.576, 3.978, 14.363], [3.872, 2.062, 13.577], [0.954, 3.234, 16.301], [5.299, 3.774, 14.221], [8.427, 1.193, 16.78], [6.206, 4.827, 12.143], [5.561, 10.37, 14.315], [9.028, 7.049, 19.669], [6.725, 8.364, 14.428], [8.911, 8.717, 13.737], [4.398, 8.448, 18.292], [8.23, 6.815, 12.892], [3.884, 3.208, 19.452], [9.137, 9.513, 20.338]]}, "structure_after_r2SCAN": {"cell_angstrom": [10.5, 10.5, 29.0], "elements": "O O O O O O Si Si Si O O O Si O Si Si Si Si O O O O O Si O O O Si O O Si O O O Si O O O Si O O Si O O O O O Si Si O Si O O O O O Si O O Si O Si O Si Si Si O O Si O O O O Hf Hf O Hf Hf O O Hf O O O Hf O O O O O O O Hf O Hf O O O O O Hf Hf O O O Hf Hf Hf O Hf O Hf O O O Hf O Hf O O O O O Hf O O O O O Hf O O Hf O Hf O O O Hf O O Hf Hf O O O Ce Ce O O O O Ce O O Eu Ce O O Ce O O Eu O O Ce O", "tags": "11001100000011010001100001110101101101101100000100001011100001010101011112222112122221212122212121222122211211112112121221211112221211111111221211111111111111111111111", "positions_angstrom": [[8.852, 4.29, 11.706], [3.035, 5.636, 10.618], [2.245, 6.961, 5.794], [9.739, 0.756, 5.007], [1.148, 0.984, 10.929], [6.937, 10.414, 10.124], [4.377, 3.445, 6.575], [8.325, 4.834, 6.356], [2.793, 5.748, 6.722], [3.972, 4.904, 5.943], [1.731, 2.239, 8.646], [9.006, 8.667, 5.335], [4.148, 9.134, 11.04], [5.409, 8.467, 11.836], [6.05, 4.673, 8.584], [7.695, 0.773, 11.289], [5.438, 9.182, 6.412], [8.047, 7.608, 6.132], [8.058, 1.578, 6.778], [2.701, 2.848, 11.201], [3.667, 8.012, 10.011], [2.16, 9.079, 7.545], [0.265, 2.458, 6.584], [9.608, 6.411, 8.367], [4.755, 3.789, 8.136], [7.077, 4.059, 9.677], [4.424, 6.036, 18.448], [10.486, 10.368, 10.907], [3.973, 8.956, 5.736], [0.328, 3.52, 10.21], [6.451, 1.424, 6.656], [7.098, 2.298, 11.551], [0.808, 7.246, 17.531], [10.213, 9.863, 7.214], [10.172, 4.797, 10.879], [0.756, 5.406, 11.973], [1.187, 9.284, 5.137], [5.434, 5.99, 9.351], [2.817, 2.84, 12.84], [9.506, 5.06, 7.468], [9.623, 5.959, 9.908], [2.414, 5.669, 12.126], [5.422, 9.258, 8.055], [1.712, 4.614, 7.194], [3.032, 2.526, 6.462], [6.487, 8.022, 6.005], [5.645, 2.652, 5.944], [3.889, 6.506, 9.53], [9.346, 2.083, 5.918], [3.34, 6.514, 8.035], [2.411, 8.58, 6.009], [6.914, 4.845, 7.203], [4.436, 10.476, 10.164], [8.411, 7.38, 7.741], [0.393, 9.435, 9.646], [9.188, 0.842, 10.703], [1.494, 2.374, 10.236], [0.404, 7.352, 8.138], [8.251, 6.157, 5.419], [1.647, 2.975, 7.216], [6.047, 0.08, 5.852], [2.781, 8.626, 13.444], [5.942, 1.275, 8.189], [7.269, 3.903, 11.288], [10.173, 9.781, 5.593], [5.684, 10.478, 9.117], [8.738, 3.546, 5.434], [3.012, 9.559, 12.127], [0.667, 8.96, 8.158], [6.555, 1.89, 14.74], [10.281, 9.457, 12.18], [1.561, 2.563, 13.782], [3.077, 4.021, 17.194], [2.548, 4.838, 21.981], [9.545, 4.831, 21.987], [0.796, 0.696, 21.689], [0.802, 7.421, 23.082], [7.748, 8.484, 19.413], [5.77, 3.807, 16.26], [7.799, 5.946, 21.702], [6.381, 7.07, 12.921], [7.799, 0.697, 21.696], [6.051, 6.277, 23.513], [0.781, 3.418, 21.498], [4.298, 2.168, 23.082], [9.505, 2.076, 19.356], [2.546, 1.028, 23.499], [1.413, 8.798, 14.309], [6.045, 3.466, 23.466], [2.425, 4.659, 19.791], [2.556, 8.721, 23.445], [4.315, 8.67, 21.493], [0.792, 2.169, 23.081], [5.405, 6.223, 14.411], [4.306, 7.423, 23.081], [0.905, 1.939, 17.658], [9.552, 8.718, 23.459], [9.639, 3.948, 15.686], [2.552, 6.281, 23.505], [2.54, 3.468, 23.448], [6.052, 10.083, 21.977], [2.43, 5.9, 18.077], [9.548, 1.023, 23.507], [4.301, 0.697, 21.687], [6.056, 8.719, 23.457], [7.8, 2.996, 16.07], [9.59, 0.571, 18.042], [6.051, 4.832, 21.99], [5.82, 10.065, 16.07], [5.941, 10.705, 18.002], [2.402, 9.861, 19.856], [1.266, 7.257, 15.574], [6.043, 1.023, 23.504], [0.666, 4.695, 17.813], [1.103, 5.468, 14.796], [7.795, 2.169, 23.089], [6.112, 4.303, 19.864], [9.547, 10.082, 21.98], [2.436, 2.162, 19.668], [9.554, 6.276, 23.511], [4.306, 3.418, 21.5], [7.361, 7.302, 17.439], [4.303, 5.945, 21.697], [2.391, 0.703, 18.424], [9.678, 7.166, 15.306], [7.881, 9.928, 17.932], [8.006, 4.266, 17.666], [9.539, 3.466, 23.464], [7.794, 3.416, 21.504], [2.55, 10.087, 21.973], [6.325, 7.221, 19.927], [0.798, 5.944, 21.696], [4.501, 7.723, 19.635], [2.417, 7.312, 19.539], [0.759, 8.514, 19.365], [3.088, 6.896, 16.301], [0.762, 9.894, 17.82], [4.181, 1.246, 17.825], [0.749, 3.348, 19.368], [6.107, 9.914, 19.853], [0.796, 8.668, 21.496], [7.804, 7.423, 23.088], [7.865, 3.346, 19.451], [7.805, 8.667, 21.498], [9.51, 4.595, 19.846], [6.771, 2.038, 18.29], [5.368, 7.635, 16.25], [9.465, 5.292, 14.018], [3.145, 4.507, 13.016], [2.701, 7.072, 12.862], [7.567, 10.5, 12.708], [4.043, 8.891, 14.414], [9.227, 6.038, 17.654], [7.615, 4.268, 14.385], [4.176, 2.125, 13.388], [1.287, 3.354, 15.9], [5.392, 3.955, 14.306], [8.915, 1.38, 16.356], [6.311, 4.917, 12.119], [5.651, 10.624, 14.092], [9.471, 7.376, 19.327], [6.786, 8.454, 14.301], [9.02, 8.913, 13.819], [4.702, 8.829, 17.965], [8.371, 6.968, 12.837], [4.391, 3.529, 18.846], [9.594, 9.843, 19.852]]}, "run_times": ["melt and quench of 2 cells with the learned potential PET-MAD, 64 runs (167 atoms): 2,068 to 5,262 s each on 4 vCPUs (AMD EPYC, Intel Xeon).", "r²SCAN relaxation in VASP, 128 runs (167 atoms): 1,281 to 13,931 s each on 16 vCPUs (AMD EPYC, Intel Xeon).", "HSE06 single point in VASP, 4 runs (167 atoms): 1,666 to 3,541 s each on 16 vCPUs (AMD EPYC, Intel Xeon)."]}